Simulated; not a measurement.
{"formula": "Nd2AlO3N", "space_group": "I4mm", "property": "lattice thermal conductivity", "of": {"temperature_K": 600}, "method": {"name": "the phonons' Boltzmann equation with three-phonon, four-phonon and isotope scattering, and wave-like tunnelling between branches, on forces from r²SCAN", "program": "Our DFT code, phono3py 4.13 and FourPhonon 1.3, with our own scripts for the force constants", "known_error": "In our test of r²SCAN near 300 K on 7 crystals with such strongly damped phonons, it was typically a factor of 1.4 from the measured value, and mostly too low."}, "notes": ["The conductivity is a mean over directions, for the perfect lattice as it is at 0 K, whether or not that survives to this temperature.", "The force constants were fitted to the forces in 148 randomly displaced supercells, with Born charges found by perturbation theory in our DFT code with r²SCAN.", "The strongest bonds set the cubic forces' share, which says little of a loosely held atom.", "The carriers' medians are weighted by the heat that each mode carries, and that of the free path needn't be the product of the other two. These medians follow whichever modes still carry the heat, so more scattering can raise them.", "Branches are counted from the lowest at each wavevector.", "The phonons' mesh has 1,690 wavevectors, and a listed mode's share of the heat is that of all its equivalent wavevectors together. The modes nearest Γ also stand for the longer waves that the mesh misses, so their shares, and those of the lowest frequencies, depend on the mesh. The four-phonon rates are sampled at random, so the lifetime and share of a mode that is scattered mostly that way can be far off.", "Tunnelling between branches is in the conductivity, and is left out of the shares of the heat and of the medians.", "The 4f levels of Nd, which scatter phonons and hold heat in a real crystal, are left out.", "An element's sites are numbered in the order in which the structure lists them.", "Wavevectors q are in the reciprocal axes of the conventional cell.", "Our tests of these vibrations against measurement had no crystal with a partly filled 4f shell in the core.", "The remaining notes are on the crystal's structure and ground state.", "Nd is calculated as trivalent, with its 4f electrons held in the core, so their moment and levels are left out. Its PAW file is pslibrary's, regenerated with an added f projector that was set by agreement with VASP.", "The gap in r²SCAN is typically 20 to 30% too narrow, by our tests."], "caution": "Some of these results are doubtful; see the notes after them.", "values": {"conductivity_W_per_m_K": 4.4, "conductivity_by_axis_W_per_m_K": {"a": 4.7, "b": 4.7, "c": 3.8}, "isotopically_pure_conductivity_W_per_m_K": 4.4, "conductivity_in_100_nm_grains_W_per_m_K": 3.6, "conductivity_by_axis_within_one_100_nm_grain_W_per_m_K": {"a": 3.9, "b": 3.9, "c": 2.9}, "frequency_below_which_heat_is_carried_in_100_nm_grains_cm-1": {"50%": 119, "90%": 495}, "percent_of_heat_by_the_lowest_three_branches_in_100_nm_grains": 49, "lattice_thermal_diffusivity_mm2_per_s": 1.4, "isochoric_heat_capacity_MJ_per_m3_K": 3.12, "heat_carriers": {"median_free_path_nm": 11, "median_speed_km_per_s": 3.6, "median_lifetime_ps": 3.1, "percent_of_heat_capacity_that_carries_half_the_heat": 1.1}, "frequency_below_which_heat_is_carried_cm-1": {"50%": 85, "90%": 470}, "percent_of_heat_by_frequency_cm-1": {"0 to 100": 57, "100 to 200": 15, "200 to 300": 6, "300 to 400": 6, "400 to 500": 9, "500 to 600": 3, "over 600": 4}, "percent_of_heat_by_branch": {"1": 18, "2": 24, "3": 18, "4": 1, "5": 8, "6": 2, "7 to 21": 29}, "modes_that_carry_the_most_heat": [{"branch": 3, "at": "q = (1/13, 0, 1/5)", "equivalent_wavevectors": 8, "frequency_cm-1": 61, "speed_km_per_s": 6.7, "lifetime_ps": 10, "percent_of_heat": 4.6}, {"branch": 3, "at": "q = (1/13, 0, 0)", "equivalent_wavevectors": 4, "frequency_cm-1": 46, "speed_km_per_s": 6.5, "lifetime_ps": 14, "percent_of_heat": 3.7}, {"branch": 2, "at": "q = (1/13, 0, 0)", "equivalent_wavevectors": 4, "frequency_cm-1": 30, "speed_km_per_s": 4.2, "lifetime_ps": 32, "percent_of_heat": 3.6}, {"branch": 1, "at": "q = (1/13, 0, 0)", "equivalent_wavevectors": 4, "frequency_cm-1": 29, "speed_km_per_s": 4.0, "lifetime_ps": 28, "percent_of_heat": 2.7}, {"branch": 2, "at": "q = (1/13, 0, 1/5)", "equivalent_wavevectors": 8, "frequency_cm-1": 36, "speed_km_per_s": 3.9, "lifetime_ps": 17, "percent_of_heat": 2.5}, {"branch": 2, "at": "q = (0, 0, 1/5)", "equivalent_wavevectors": 2, "frequency_cm-1": 22, "speed_km_per_s": 4.2, "lifetime_ps": 56, "percent_of_heat": 2.0}, {"branch": 1, "at": "q = (0, 0, 1/5)", "equivalent_wavevectors": 2, "frequency_cm-1": 22, "speed_km_per_s": 4.2, "lifetime_ps": 56, "percent_of_heat": 2.0}, {"branch": 1, "at": "q = (1/13, 0, 1/5)", "equivalent_wavevectors": 8, "frequency_cm-1": 31, "speed_km_per_s": 3.5, "lifetime_ps": 15, "percent_of_heat": 1.8}], "heat_capacity_weighted_anharmonic_linewidth_percent_of_frequency": 5.5, "cubic_forces_at_classical_thermal_displacements_percent_of_harmonic": 15, "four_phonon_percent_of_heat_carrying_phonons_scattering": 15, "tunnelling_percent_of_conductivity": 15}, "structure": {"cell": {"a": 3.711, "c": 12.541}, "sites": [["Nd", "2a", 0, 0, 0], ["Nd", "2a", 0, 0, 0.2881], ["Al", "2a", 0, 0, 0.6504], ["O", "2a", 0, 0, 0.4788], ["O", "4b", 0, 0.5, 0.1382], ["N", "2a", 0, 0, 0.811]], "relaxed_in": "r²SCAN", "starting_structure": "a measured one from the Crystallography Open Database"}, "ground_state": {"method": "r²SCAN", "program": "our DFT code", "energy_above_hull_meV_per_atom": 22, "magnetic_order_without_4f_moments": "none"}, "notes_on_the_results": {"notes": ["The conductivity would be 17% higher without four-phonon scattering, and 1% lower in the relaxation-time approximation.", "Our own correction for the longest sound waves, which phono3py's mesh samples poorly, gives 10% of the conductivity.", "The grains' walls are taken to scatter every phonon. The conductivity in grains includes 0.64 W/(m K) of tunnelling, which was calculated again with the walls' scattering added to the modes' widths. The values by axis within one grain include tunnelling.", "Tunnelling isn't calculated again for the mean values without four-phonon scattering and with one isotope of each element, but is held at 0.64 W/(m K).", "By the fitted force constants, the lowest optical mode at Γ is 110 cm⁻¹, moving the atoms mostly perpendicular to c, with 99% of its kinetic energy on Nd (51% on Nd2 and 47% on Nd1); and the lowest mode of the waves that double the cell, at the zone-boundary point q = (0, 0, 1), is 87 cm⁻¹, moving the atoms mostly perpendicular to c, with 87% of its kinetic energy on Nd (47% on Nd1 and 40% on Nd2). A mode can be low because its atoms are heavy, so these shares needn't show which atom is held most loosely.", "At 600 K its phonons are strongly damped. Heat then also shifts their frequencies, which is left out, and can change the value by a third or more.", "A separate calculation of its harmonic spectrum, by frozen waves, found no imaginary mode at its own wavevectors."]}, "run_times": {"this_property": ["Drawing of randomly displaced supercells: 1 s on 4 vCPUs (Intel Xeon).", "Our DFT code, r²SCAN single point, 132 runs: from 9 s (21 atoms, 20 k-points) to 34 s (35 atoms, 15 k-points) on 4 vCPUs, summing to 42 min.", "Our DFT code, r²SCAN single point, 20 runs: from 7 s (21 atoms, 60 k-points) to 19 s (35 atoms, 56 k-points) on 16 vCPUs (AMD EPYC), summing to 3.6 min.", "Our DFT code, r²SCAN DFPT permittivity and Born charges with their ground state (7 atoms, 243 k-points, 400-point k-mesh for the field's response in a reduced basis, 1,176-point k-mesh for the sum of the electric susceptibility): 2.7 min on 4 vCPUs (Intel Xeon).", "phono3py and FourPhonon, phonon Boltzmann transport with three-phonon scattering and randomly sampled four-phonon processes, after a fit of force constants to given forces (7 atoms, 1,690 three-phonon q-points): 5.2 min on 16 vCPUs (AMD EPYC).", "Together these used 5.3 vCPU-hours."]}}